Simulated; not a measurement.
{"formula": "Ba2Ag2Sn", "space_group": "C2/c", "property": "relaxed structure and formation energy", "method": {"name": "r²SCAN", "program": "dft", "known_error": "On alloys and other crystals with few anions or none in our tests, it missed measured formation enthalpies by 0.05 eV per atom and volumes by 1.5% on average. Its competing phases and elements may have used any of our builds. Put on one zero, their energies agreed within 0.13 meV per atom in nine of ten, but about one magnetic run in fifty ended in another state."}, "notes": ["A learned potential took the relaxation's first steps, and DFT finished it. No distortion of lower symmetry was looked for, except any that an order of spins or orbitals brings, so the crystal may be unstable against one.", "The values with spin–orbit coupling rest on a further run, with no atom moved. All the others leave it out.", "The hull is built from a list of measured and predicted phases of these elements, in the same method. Most of those were relaxed by a learned potential and then loosely by DFT, which in a few left the potential's cell as it was.", "In our tests the cohesive energies of 22 transition metals missed by 0.4 eV per atom on average, and a compound carries its elements' errors in proportion.", "The formation energy is relative to bcc Ba, fcc Ag and grey Sn.", "Our list of phases has no other structure of this formula, so none was compared.", "r²SCAN puts grey tin, the reference for Sn, about 0.1 eV per atom too far below white tin, the metal (against the real difference in Mehl et al., arXiv:2010.07168). So a metal's formation energy can be about 0.1 eV too high for each Sn atom, as our fit to measured intermetallics also finds, with a wide scatter. That changes its energy above the hull only where elemental Sn is a competing phase."], "caution": "Some of these results are doubtful; see the notes after them.", "structure": {"cell": {"a": 10.928, "b": 6.345, "c": 9.234, "beta": 104.91}, "sites": [["Ba", "8f", 0.1491, 0.147, 0.1503], ["Ag", "8f", 0.1369, 0.367, 0.4943], ["Sn", "4e", 0, 0.6594, 0.25]], "relaxed_in": "r²SCAN", "before_relaxation": {"source": "a calculated one from the Alexandria database", "space_group": "C2/c", "cell": {"a": 11.057, "b": 6.42, "c": 9.263, "beta": 104.8}, "sites": [["Ba", "8f", 0.1496, 0.1433, 0.1505], ["Ag", "8f", 0.1359, 0.3681, 0.4941], ["Sn", "4e", 0, 0.6589, 0.25]]}}, "values": {"formation_energy_eV_per_atom": -0.487, "energy_above_hull_meV_per_atom": 25, "cohesive_energy_eV_per_atom": 3.1, "band_gap_eV": 0.0, "states_at_fermi_level_per_eV_per_atom": 0.1, "unenhanced_sommerfeld_coefficient_mJ_per_K2_per_mol_of_atoms": 0.24, "density_g_per_cm3": 6.54, "volume_Å3_per_atom": 30.93, "magnetic_order": "none", "formation_energy_with_spin_orbit_eV_per_atom": -0.488, "band_gap_with_spin_orbit_eV": 0.0, "states_at_fermi_level_with_spin_orbit_per_eV_per_atom": 0.1, "dimensions_of_bonding": 3, "is_polar": false, "nearest_neighbours_Å": {"Ag–Ag": 2.86, "Ag–Sn": 3.01, "Ba–Ag": 3.37}, "neighbours": {"Ba": "6 Ag at 3.37 to 3.55 Å, 4 Sn at 3.71 to 3.85 Å and 5 Ba at 4.03 to 4.18 Å", "Ag": "2 Ag at 2.86 and 3.46 Å, 2 Sn at 3.01 and 3.11 Å and 6 Ba at 3.37 to 3.55 Å", "Sn": "4 Ag (2 at 3.01 and 2 at 3.11 Å) and 8 Ba at 3.71 to 3.85 Å [distorted icosahedron]"}, "lowest_mixture_of_other_formulas": [{"formula": "BaAg2", "space_group": "P6/mmm", "share_of_atoms": 0.6, "formation_energy_eV_per_atom": -0.291, "structure_is_from": "the Materials Project"}, {"formula": "BaSn", "space_group": "Cmcm", "share_of_atoms": 0.4, "formation_energy_eV_per_atom": -0.846, "structure_is_from": "the Materials Project"}], "energy_above_that_mixture_meV_per_atom": 25}, "notes_on_the_results": {"notes": ["The states at the Fermi level are averaged over about 0.1 eV. Its bands overlap so little that this average may be what gives it most of them, so they and the Sommerfeld coefficient are only rough.", "The BaAg₂ in the mixture lies 7 meV per atom below a measured form, which is in space group Imma (COD 2009180).", "The relaxed crystal is itself among the listed phases, one from Alexandria.", "No lower state came from starting with parallel spins.", "It has no gap, as the valence and conduction bands overlap, by at least 0.20 eV.", "With spin–orbit coupling it has no gap, as the valence and conduction bands overlap by at least 0.19 eV. Without it there is none, as they overlap by at least 0.20 eV. The two overlaps come from different k-points, so a change in them needn't all be the coupling's.", "Its bands, in r²SCAN, touch or overlap only slightly, and that functional can close a real gap."]}, "run_times": {"relaxation_and_ground_state": ["The learned potential PET-MAD, first guess at the structure, which DFT may not use (10 atoms): 21 s on 4 vCPUs (AMD EPYC).", "r²SCAN single point, 4 runs (10 atoms): from 16 s (30 k-points, spin-polarised) to 46 s (120 k-points, spin-polarised, light settings) on 4 vCPUs, summing to 1.9 min.", "r²SCAN single point (10 atoms, 300 k-points): 29 s on 16 vCPUs (AMD EPYC).", "r²SCAN relaxation (10 atoms, 120 k-points, 5 steps): 23 s on 16 vCPUs (Intel Xeon).", "r²SCAN single point with band energies, 2 runs (10 atoms, 180 k-points): 15 s (bands at 204 k-points) and 25 s (bands at 25 k-points) on 16 vCPUs (AMD EPYC).", "r²SCAN single point with band energies (10 atoms, 180 k-points, bands at 34 k-points): 15 s on 4 vCPUs (AMD EPYC 9R45).", "r²SCAN single point with density of states (10 atoms, 75 k-points, 600-point k-mesh for the density of states): 89 s on 4 vCPUs (Intel Xeon Platinum 8488C).", "r²SCAN+SOC single point with density of states (10 atoms, 75 k-points, 600-point k-mesh for the density of states): 2.8 min on 16 vCPUs (AMD EPYC).", "r²SCAN+SOC single point with band energies (10 atoms, 75 k-points, bands at 14 k-points): 16 s on 16 vCPUs (AMD EPYC).", "Together these used 90 vCPU-minutes."]}}